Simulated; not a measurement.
{"formula": "Sm2O3", "space_group": "C2/m", "property": "relaxed structure and ground state", "method": {"name": "RPBE", "program": "our DFT code", "in_general": "The crystal is relaxed with density functional theory in our DFT code, a plane-wave PAW code, using RPBE, a GGA functional, with spin. DFT starts from a learned potential's guess (PET-MAD or PET-OMat) where that lies near the starting structure, and from the starting structure too where the guess goes far. A few collinear magnetic orders are tried wherever a moment survives, and the relaxation keeps the starting symmetry unless such an order lowers it. All this is at 0 K, for perfectly ordered crystals, without zero-point energy, spin–orbit coupling, a Hubbard U or long-range dispersion forces.", "caveats": ["Holding 4f in the core can leave false steps in formation energy against La and Lu, which keep it in the valence. We haven't measured them in RPBE. A frozen 4f shell overstates the lanthanides' contraction. In our r²SCAN tests against measured cells, insulators' volumes were typically 2% too large with Pr or Nd and 1 to 2% too small with Dy to Tm, against 0.5% too large with Y, La or Lu.", "Our PAW files hold the 4f electrons of Sm in the core, as those of a trivalent ion, so its 4f moments and levels are left out unless a method treats that shell by name."]}, "notes": ["Sm is calculated as trivalent, with its 4f electrons held in the core, so their moment and levels are left out. Its PAW file is pslibrary's, regenerated by Quantum ESPRESSO 7.5's atomic code with an added f projector that was set by agreement with VASP.", "Holding 4f in the core can leave false steps in formation energy against La and Lu, which keep it in the valence. We haven't measured them in RPBE. A frozen 4f shell overstates the lanthanides' contraction. In our r²SCAN tests against measured cells, insulators' volumes were typically 2% too large with Pr or Nd and 1 to 2% too small with Dy to Tm, against 0.5% too large with Y, La or Lu."], "structure": {"cell": {"a": 14.584, "b": 3.65, "c": 8.992, "beta": 100.55}, "sites": [["Sm", "4i", 0.1346, 0, 0.4896], ["Sm", "4i", 0.1919, 0, 0.1376], ["Sm", "4i", 0.4682, 0, 0.1866], ["O", "2a", 0, 0, 0], ["O", "4i", 0.0282, 0, 0.6569], ["O", "4i", 0.2952, 0, 0.3767], ["O", "4i", 0.325, 0, 0.0291], ["O", "4i", 0.3718, 0, 0.7177]], "relaxed_in": "RPBE", "starting_structure": "a measured one from the Crystallography Open Database", "before_relaxation": {"space_group": "C2/m", "cell": {"a": 14.197, "b": 3.627, "c": 8.856, "beta": 99.99}, "sites": [["Sm", "4i", 0.1346, 0, 0.49], ["Sm", "4i", 0.19, 0, 0.1378], ["Sm", "4i", 0.4663, 0, 0.1879], ["O", "2a", 0, 0, 0], ["O", "4i", 0.0259, 0, 0.6562], ["O", "4i", 0.2984, 0, 0.3738], ["O", "4i", 0.325, 0, 0.0265], ["O", "4i", 0.3711, 0, 0.7136]]}}, "values": {"volume_Å3_per_atom": 15.68, "density_g_per_cm3": 7.38, "formation_energy_eV_per_atom": -3.212, "band_gap_eV": 3.79, "least_direct_gap_eV": 3.94, "magnetic_order_without_4f_moments": "none"}, "measured": ["Measured at an unlisted temperature: a = 14.197 Å, b = 3.627 Å, c = 8.856 Å and β = 99.99° (Schleid and Meyer, Journal of the Less-Common Metals 149, 73, 1989; COD 1530724). The relaxed volume is 4.8% larger. In the measured cell, the relaxed fractional coordinates put every atom within 0.06 Å of its measured place."], "notes_on_the_results": {"notes": ["Relaxed Sm₂O₃: space group C2/m, 15 atoms in the primitive cell, 15.68 Å³ per atom, 7.38 g/cm³", "Neighbours: Sm1 has 7 O at 2.32 to 2.72 Å. Sm2 has 7 O (6 at 2.33 to 2.52 and 1 at 2.84 Å). Sm3 has 6 O (3 at 2.30, 1 at 2.33 and 2 at 2.58 Å) [SmO₆ octahedron, uneven bonds, angles 81 to 107°; 1 more O at 3.30 Å]. O1 has 6 Sm (4 at 2.58 and 2 at 2.84 Å). O2 has 4 Sm (2 at 2.30, 1 at 2.35 and 1 at 2.50 Å). O3 has 4 Sm (2 at 2.32, 1 at 2.39 and 1 at 2.72 Å). O4 has 4 Sm (1 at 2.30, 1 at 2.33 and 2 at 2.35 Å). O5 has 5 Sm (1 at 2.33, 2 at 2.52 and 2 at 2.60 Å). The shortest Sm–Sm distance is 3.42 Å.", "Formation energy: −3.212 eV per atom, from rhombohedral Sm (space group R-3m) and O₂ molecules.", "Magnetism: no moments survive from a start with parallel spins. Sm's 4f moment is left out, since its 4f electrons are held in the core.", "Band gap (RPBE): 3.79 eV, indirect, from Γ to the zone-boundary point k = (1, 0, 0). The least direct gap is 3.94 eV, at a point near k = (0.77, 0, −0.13). Here k is in the reciprocal axes of the conventional cell."]}, "run_times": {"this_calculation": ["Our DFT code, RPBE single point, 2 runs (15 atoms): 13 s (60 k-points, spin-polarised) and 22 s (160 k-points) on 4 vCPUs (AMD EPYC).", "Our DFT code, RPBE relaxation (15 atoms, 60 k-points, 9 steps): 82 s on 4 vCPUs (AMD EPYC).", "Our DFT code, RPBE single point with band energies, 4 runs (15 atoms, 60 k-points): from 6 s (bands at 11 k-points) to 19 s (bands at 12 k-points) on 4 vCPUs, summing to 51 s.", "Together these used 11 vCPU-minutes."]}}